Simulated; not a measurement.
{"formula": "La10Se19", "space_group": "P4_2/n", "property": "point defect", "of": {"defect": "interstitial H"}, "method": {"name": "r²SCAN+rVV10 supercell at one k-point, searched from several starting structures in PBEsol, corrected for its size, and set against HSE06's band edges", "program": "VASP 6.6.1, with our DFT code for the band edges and the permittivity, and pydefect 0.10.1 for the correction", "known_error": "Hydrogen's levels were 0.07 eV from measured ones on average in eight semiconductors; formation energies were 0.5 eV off for Schottky and Frenkel pairs, nearly all in halides, and a like calculation of neutral oxygen vacancies was 0.8 eV off."}, "notes": ["Charges from +1 to −1 were calculated, in a supercell of 58 atoms whose images lie 9.5 Å apart. There, at one mean-value k-point, away from Γ, VASP relaxed twelve defect structures with PBEsol, and then, with r²SCAN+rVV10, the best at each charge that the defect held. A relaxation stops, often at its first step in the second functional, once it is predicted to gain under 4 meV more in the first or 8 meV in the second, and that gain is counted. One that runs out of steps may have up to 50 meV left. The size correction (after Kumagai and Oba) uses a static permittivity of 16 to 29 by axis.", "H₂ is taken as no richer than at 1000 K and 1 bar, and all else is at 0 K.", "Only its likeliest places were calculated, so a lower one may have been missed. Only the nearest neighbours are listed, so longer bonds may be left out."], "caution": "Some of these results are doubtful; see the notes after them.", "structure": {"origin_choice": 2, "cell": {"a": 9.462, "c": 17.107}, "sites": [["La", "4e", 0.75, 0.25, 0.1153], ["La", "8g", 0.043, 0.1528, 0.3795], ["La", "8g", 0.0543, 0.1482, 0.8964], ["Se", "2a", 0.25, 0.25, 0.25], ["Se", "4e", 0.75, 0.25, 0.4341], ["Se", "8g", 0.028, 0.6786, 0.2504], ["Se", "8g", 0.0486, 0.1522, 0.0736], ["Se", "8g", 0.0525, 0.1488, 0.5631], ["Se", "8g", 0.0708, 0.6145, 0.7492]], "relaxed_in": "r²SCAN+rVV10", "starting_structure": "a calculated one from the Materials Project"}, "values": {"host_band_gap_eV": 1.05, "stable_charges": [1, -1], "transition_levels": [{"charges": "+1/-1", "above_valence_band_eV": 0.76, "below_conduction_band_eV": 0.29}], "formation_energy_with_fermi_level_at_valence_band_top_eV": {"+1": 0.77, "-1": 2.28}, "formation_energy_with_fermi_level_in_mid_gap_eV": 1.3, "growth_for_these_energies": {"favours_the_defect": "most", "chemical_potentials_from_elements_at_0_K_eV": {"H": -0.71}, "in_equilibrium_with": ["H₂ gas at 1000 K and 1 bar"]}}, "ground_state": {"method": "r²SCAN+rVV10", "program": "our DFT code", "energy_above_hull_meV_per_atom": 0, "magnetic_order": "none"}, "notes_on_the_results": {"notes": ["Aligned by the mean electrostatic potential, HSE06's valence-band top lies 0.20 eV below r²SCAN+rVV10's, and its conduction-band bottom 0.06 eV above r²SCAN+rVV10's, whose gap is 0.79 eV with the supercell's settings. Unless it is said below, a deep level stays put while those edges move, so its depth changes by that edge's shift.", "The level (+1/−1) takes more than one electron at once (negative U), and there the charge 0 lies 0.28 eV higher by a hydrogen-like estimate.", "At a charge of +1, it has 1 Se at 1.57 Å. At a charge of −1, it has 2 La at 2.16 Å.", "Much of the conduction-band bottom lies on La, whose 4f levels r²SCAN+rVV10 misplaces, so the defect's levels are less sure than usual.", "The remaining notes are on the crystal's structure and ground state.", "At its size, the gap in r²SCAN+rVV10 is typically 20 to 40% too narrow, by our tests, and can be under half the real one."]}, "run_times": {"this_property": ["Our DFT code, r²SCAN single point, 2 runs (58 atoms): 16 s (8 k-points) and 30 s (36 k-points) on 16 vCPUs (AMD EPYC).", "Our DFT code, r²SCAN single point with band energies, 6 runs (58 atoms, 18 k-points): from 30 s (bands at 4 k-points) to 71 s (bands at 25 k-points) on 16 vCPUs, summing to 5.2 min.", "Our DFT code, HSE06 single point with band energies (58 atoms, 4 k-points, bands at 2 k-points): 34 min on 32 vCPUs (AMD EPYC).", "Our DFT code, r²SCAN DFPT Γ-point phonons, permittivity and Born charges with their ground state (58 atoms, 18 k-points, further k-points of its own for the field's response): 15 min on 16 vCPUs (AMD EPYC).", "pydefect, finite-size charge corrections, 12 runs: 2 to 3 s each on 4 vCPUs (AMD EPYC), summing to 31 s.", "Its runs, timed or not, include those on the perfect crystal, and any on an element, but not those behind its hull of competing phases."]}}